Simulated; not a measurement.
{"formula": "Na2SnGeCl6", "space_group": "R3", "property": "orbital make-up of the electronic states", "method": {"name": "r²SCAN+rVV10, with Löwdin's projections of the states", "program": "our DFT code", "known_error": "In our tests on 61 crystals, our DFT code and VASP agreed within 0.05 eV on a centre and 1 point on a share nine times in ten, but another choice of orbitals often changes a share by 10 to 60% of itself, and typically moves a centre by 0.1 eV, or by 0.3 for an early metal's d and 0.7 for a metal's p."}, "notes": ["Our DFT code projects the states on free atoms' orbitals, made orthogonal by Löwdin's method, and our own script averages over energy, so counts and shares are approximate.", "A shell's centre is the mean energy of the middle 80% of its filled states, over all its element's atoms, and its marks are the means around their 10% and 90% points. Its count includes its share of the bonds, so a formally empty shell has one too.", "Energies are from the valence-band top, and states are counted down to −17 eV. A shell may have gaps between its marks, so its centre is a mean and needn't be a level. Weight in a distant band can pull a mark far out, and the centre too.", "The shares of the highest filled and the lowest empty state are means over any states that are degenerate with them. Those within 0.3 eV can differ, since a flatter band nearby can outweigh that state.", "The rest of the states lies in shells that aren't named, such as most elements' outer s, or in no orbital, as between the atoms. Most metals' empty p shells aren't projected on, so their neighbours' counts and shares take in part of that weight.", "These states are calculated without spin–orbit coupling, which would split Sn 5p.", "The remaining notes are on the crystal's structure and ground state.", "The gap of a halide in r²SCAN+rVV10 is typically 25 to 35% too narrow, by our tests."], "values": {"filled_shells": {"Sn 5s": {"electrons_per_atom": 1.9, "centre_eV": -4.25, "lower_mark_eV": -7.6, "upper_mark_eV": -0.3}, "Sn 5p": {"electrons_per_atom": 1.4, "centre_eV": null, "lower_mark_eV": null, "upper_mark_eV": -0.6}, "Ge 4s": {"electrons_per_atom": 1.9, "centre_eV": -5.48, "lower_mark_eV": -9.9, "upper_mark_eV": -0.5}, "Ge 4p": {"electrons_per_atom": 1.6, "centre_eV": null, "lower_mark_eV": null, "upper_mark_eV": -0.9}, "Cl 3p": {"electrons_per_atom": 5.5, "centre_eV": -2.31, "lower_mark_eV": -3.9, "upper_mark_eV": -1.2}}, "shares_within_0.3_eV_of_the_valence_band_top_percent": {"Cl 3p": 55, "Sn 5s": 23, "Sn 5p": 9, "Ge 4s": 8, "Ge 4p": 4, "the rest": 2}, "shares_within_0.3_eV_of_the_conduction_band_bottom_percent": {"Sn 5p": 39, "Ge 4p": 36, "Cl 3p": 12, "the rest": 13}, "shares_of_the_highest_filled_state_percent": {"Cl 3p": 52, "Sn 5s": 18, "Ge 4s": 13, "Sn 5p": 10, "Ge 4p": 7, "the rest": 1}, "shares_of_the_lowest_empty_state_percent": {"Sn 5p": 39, "Ge 4p": 36, "Cl 3p": 10, "the rest": 14}}, "structure": {"cell": {"a": 7.209, "c": 18.879}, "sites": [["Na", "3a", 0, 0, 0], ["Na", "3a", 0, 0, 0.4902], ["Sn", "3a", 0, 0, 0.1873], ["Ge", "3a", 0, 0, 0.6745], ["Cl", "9b", 0.0216, 0.293, 0.1026], ["Cl", "9b", 0.0497, 0.7563, 0.6007]], "relaxed_in": "r²SCAN+rVV10", "starting_structure": "a calculated one from the Alexandria database"}, "ground_state": {"method": "r²SCAN+rVV10", "program": "our DFT code", "energy_above_hull_meV_per_atom": 31, "magnetic_order": "none"}, "notes_on_the_results": {"notes": ["Part of Sn 5p lies far down, among the s bands, which pull its lower mark down to −14.5 eV, and can pull its centre too, which comes out at −4.16 eV, so neither is given as a value.", "Part of Ge 4p lies far down, among the s bands, which pull its lower mark down to −14.8 eV, and can pull its centre too, which comes out at −4.50 eV, so neither is given as a value."]}, "run_times": {"this_property": ["Our DFT code, r²SCAN+rVV10 single point with density of states (10 atoms, 5×5×5 k-mesh, 10×10×10 k-mesh for the density of states): 31 s on 16 vCPUs (AMD EPYC)."]}}